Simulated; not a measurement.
{"formula": "YFe2CmO6", "space_group": "Pmc2_1", "property": "Bader charges", "method": {"name": "r²SCAN+U (U = 2.5 eV on Fe), with Bader's analysis of the density", "program": "our DFT code", "known_error": "In our tests on over 100 crystals, our DFT code's and VASP's mean charges of an element differed by 0.01 e in the median, and by about 0.3 e at most, in perchlorates, where our DFT code's match a calculation with all the electrons."}, "notes": ["A Bader charge is not an oxidation state: in a salt it's usually smaller, and in an alloy it also counts how the atoms share the space.", "Our own script averages the atoms' charges, and gives any maximum of the density on a bond between two like atoms of a non-metal or metalloid to those atoms.", "The values leave out spin–orbit coupling.", "The remaining notes are on the crystal's structure and ground state.", "Nearly all the compounds of Cm from which the hull is built are copies of like elements' compounds, so a missing competing phase is likelier than usual.", "In our tests on oxides, the gap in r²SCAN with a U missed measured ones by 0.5 eV on average, and was about as often too wide as too narrow.", "With spin–orbit coupling a gap in r²SCAN+U is usually too narrow, so it needn't be nearer the real one than the gap without.", "r²SCAN+U can choose the wrong magnetic order, or give one to a crystal that really has none."], "values": {"mean_charges_e": {"Y": 2.25, "Fe": 1.89, "Cm": 2.11, "O": -1.36}, "mean_basin_volumes_Å3": {"Y": 12.2, "Fe": 7.4, "Cm": 16.2, "O": 12.1}}, "structure": {"cell": {"a": 7.704, "b": 5.347, "c": 5.618}, "sites": [["Y", "2a", 0, 0.233, 0], ["Fe", "4c", 0.2456, 0.2511, 0.4342], ["Cm", "2b", 0.5, 0.2665, 0.8726], ["O", "2a", 0, 0.3624, 0.3919], ["O", "2b", 0.5, 0.1553, 0.4603], ["O", "4c", 0.1898, 0.0524, 0.7338], ["O", "4c", 0.2976, 0.4457, 0.131]], "relaxed_in": "r²SCAN+U (U = 2.5 eV on Fe)", "starting_structure": "a guess, made by putting other elements into another crystal's structure, with its cell estimated from like compounds, by learned potentials and a fit to DFT's volumes"}, "ground_state": {"method": "r²SCAN+U", "program": "our DFT code", "energy_above_hull_meV_per_atom": 3, "magnetic_order": "antiferromagnetic"}, "run_times": {"this_property": ["Our DFT code, r²SCAN+U single point with Bader charges (20 atoms, 160 k-points, spin-polarised): 3.3 min on 16 vCPUs (Intel Xeon)."]}}